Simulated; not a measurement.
{"formula": "InRu2O6", "space_group": "P-3m1", "property": "Mössbauer parameters", "of": {"nucleus": "99Ru"}, "method": {"name": "r²SCAN", "program": "dft", "known_error": "In our tests its isomer shifts missed 11 measured ones by 0.06 mm/s on average, of a range of 1.9."}, "notes": ["The parameters are for atoms at rest. Velocities are for the γ ray of 89.4 keV. The coupling is eQVzz, for the excited level's tabulated quadrupole moment Q of +231 mb (Stone, IAEA, INDC(NDS)-0833, 2021).", "The hyperfine field rests on the calculated magnetic order, leaves out its orbital and dipolar parts, which can be as large, and isn't given as a value. In our tests on two oxides, with parallel spins, it was 0.9 and 2.9 times the measured one.", "The isomer shift is against Ru metal, from the density at the nucleus by a straight line that is fitted to the measured shifts of 11 sites. Four of those are complex ions, which we calculated in salts of our own choice. We haven't compared this nucleus's calculated couplings with measured ones.", "Spin–orbit coupling is left out, which can move the gradients at and beside In. In our tests it moved some heavy elements' by next to nothing, and Bi's in Bi₂Se₃ by over half.", "The gradients are those of the magnetic state, whose order, uneven filling of the orbitals or slight distortion can give a site a gradient or an asymmetry that the structure's symmetry forbids.", "The gradient at Ru depends on how its open d shell is filled, which spin–orbit coupling, left out here, can change. In our tests on four salts of Fe with nearly degenerate d orbitals, the splittings were mostly 1.6 to 3 times too large.", "The remaining notes are on the crystal's structure and ground state.", "Without a U, r²SCAN can turn an insulating oxide or halide with moments into a metal.", "r²SCAN can give a metal moments that are too large, or that the real one lacks, and can choose the wrong order."], "caution": "The crystal's structure or ground state is in some doubt; see the notes after the results.", "values": {"sites": {"Ru": {"isomer_shift_mm_per_s": -0.1, "quadrupole_coupling_mm_per_s": 0.61, "Vzz_1e21_V_per_m2": 7.91, "asymmetry": 0.54, "Vzz_axis": "at 40° to its shortest bond (to O)", "contact_hyperfine_field_T": null}}}, "structure": {"cell": {"a": 8.752, "c": 4.908}, "sites": [["In", "1a", 0, 0, 0], ["In", "2d", "1/3", "2/3", 0.4813], ["Ru", "6g", 0.3581, 0, 0], ["O", "6i", 0.127, 0.873, 0.8086], ["O", "6i", 0.2228, 0.7772, 0.2052], ["O", "6i", 0.4492, 0.5508, 0.7385]], "relaxed_in": "r²SCAN", "starting_structure": "a calculated one from the Alexandria database"}, "ground_state": {"method": "r²SCAN", "program": "dft", "energy_above_hull_meV_per_atom": 78, "magnetic_order": "antiferromagnetic"}, "notes_on_the_results": {"notes": ["At Ru the calculation gives a contact hyperfine field of size 20.8 T.", "By Löwdin's projections, Ru's d orbitals hold 6.18 electrons, and dxy + dx²−y² − (dxz + dyz)/2 − dz² is +0.25, with z along the axis of Vzz. These counts move charge from anions to cations, so they compare only between sites with like neighbours, and to about 0.03 electron. A positive imbalance makes Vzz more positive, but uneven p orbitals, which aren't counted, often outweigh it.", "The remaining notes are on the crystal's structure and ground state.", "The ground state leaves out spin–orbit coupling, which is strong on Ru, and can change or remove the moments, and with them the order and any gap."]}, "run_times": {"this_property": ["r²SCAN single point with electric field gradients, 2 runs (54 atoms, spin-polarised): 52 s (5×5×5 k-mesh) and 66 s (180 k-points) on 16 vCPUs (AMD EPYC).", "r²SCAN single point (54 atoms, 144 k-points, spin-polarised): 51 s on 16 vCPUs (AMD EPYC).", "Together these used 45 vCPU-minutes."]}}